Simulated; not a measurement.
{"material": "amorphous Zn₅₇In₂₉Ga₁₄ oxide", "family": "amorphous oxide semiconductors", "design": {"base": "Zn", "second": "Ga", "second_percent": 14, "third": "In", "third_percent": 29, "fourth": null, "fourth_percent": 0}, "nominal_atomic_percent": {"Ga": 6.32, "In": 13.09, "O": 54.85, "Zn": 25.73}, "method": "One cell of this glass, which learned potentials quenched from the melt and DFT then relaxed. One cell's values scatter about the glass's. Springs kept the hot anions from pairing. So fast a quench leaves more disorder than a real glass has, and the composition may really crystallise or unmix. VASP then calculated the cells in r²SCAN+rVV10 at one k-point, without spin. A cell counts as relaxed if no force is over 0.15 eV/Å. A learned potential proposes how the ions follow a strain or a field, and directions in which it slides are pinned. That can leave one cell's modulus a fifth too high. The moduli are Voigt's averages, an upper bound. Neighbours are counted within 1.32 times the cation's usual distance to its three nearest anions, and their means are over the cations. The mean bond length averages each kind of bond's median. The formation energy is from the elements' crystals and molecules, whose runs had their own cutoff and k-meshes, with no correction. The electrons' responses are plain r²SCAN's. ε∞ is from our DFT code, by perturbation theory on a 3×3×3 mesh, with the cells as VASP had relaxed them. The ions' part of κ is VASP's, with Born charges from a finite field at one k-point. The spectrum is VASP's, of independent electrons on a 3×3×3 mesh, with the empty bands raised by HSE06's shift. Tauc's line is fitted where α is 30,000 to 200,000 per cm, and no gap is given where it ends well below the cells' lowest transitions. The index is at 633 nm, from our DFT code's ε∞, with that spectrum's dispersion.", "check_against_measurements": {"summary": "Against measurements on dense films and bulk glasses of oxides and oxynitrides, this method's mean error, and its root-mean-square error in a change, were: density 1% low and 5% (45 cases); Young's modulus 18% low and 21% (29 cases); index 1% high and 3% (34 cases); dielectric constant κ 3% low and 37% (76 cases); Tauc gap 13% low and 23% (31 cases, and 1 with no value). Over amorphous materials of all sorts, they were 1% high and 2% for 50 bond lengths, and 1% high and 13% for 53 coordination numbers. No formation energy or thermal conductivity was compared. Those cases had ε∞ from VASP's finite field at one k-point, so the index and κ with our DFT code's ε∞ haven't been compared with measurements.", "properties": {"density": {"bar": "met", "least_change_taken_as_resolved": "12%"}, "Young's modulus": {"bar": "missed, with an error in a change of 21% (23% among films), against a bar of 11% and 64% for predicting no change", "least_change_taken_as_resolved": "26%"}, "refractive index": {"bar": "missed, with an error in a change of 4.1% among films, against a bar of 3.5% and 19% for predicting no change", "least_change_taken_as_resolved": "7%"}, "dielectric constant κ": {"bar": "missed, with an error in a change of 37% (45% among films), against a bar of 15% and 90% for predicting no change", "least_change_taken_as_resolved": "57%"}, "mean bond length": {"bar": "missed, with an error in a change of 2.7% among films, against a bar of 2% and 22% for predicting no change", "least_change_taken_as_resolved": "4%"}, "mean coordination number": {"bar": "missed, with an error in a change of 13% (15% among films), against a bar of 10% and 69% for predicting no change", "least_change_taken_as_resolved": "17%"}}}, "atoms_in_the_cell": {"Ga": 6, "In": 14, "O": 56, "Zn": 26}, "density_g_per_cm3": 5.938, "youngs_modulus_gpa": 94.629, "mean_coordination": 4.543, "mean_bond_length_angstrom": 2.027, "formation_energy_ev_per_atom": -1.676, "static_dielectric_constant": 13.429, "refractive_index": 2.156, "bulk_modulus_gpa": 91.698, "shear_modulus_gpa": 35.628, "electronic_dielectric_constant": 4.309, "hse06_gap_between_levels_at_gamma_ev": 1.983, "failures": [], "structure_from_the_learned_potential": {"cubic_cell_side_angstrom": 10.933, "positions_angstrom": {"Ga": [[4.211, 6.792, 0.662], [0.618, 4.411, 9.858], [6.882, 5.489, 1.441], [9.468, 10.269, 9.317], [5.762, 2.687, 0.061], [5.055, 6.909, 3.833]], "In": [[2.368, 8.492, 5.966], [3.642, 8.874, 8.882], [0.746, 0.274, 7.528], [8.82, 2.226, 9.635], [9.393, 2.491, 5.164], [9.964, 5.362, 2.501], [10.849, 7.709, 8.634], [6.601, 7.799, 9.515], [3.693, 0.978, 1.313], [1.804, 3.55, 3.998], [0.033, 1.805, 1.563], [7.665, 2.421, 2.455], [5.934, 6.072, 7.052], [3.683, 0.706, 6.209]], "O": [[4.921, 0.481, 4.481], [3.142, 5.434, 10.865], [8.816, 3.97, 3.589], [10.654, 3.905, 6.065], [0.841, 7.474, 4.865], [3.651, 10.065, 2.093], [1.858, 10.552, 5.754], [3.93, 2.415, 10.633], [0.32, 2.142, 3.616], [9.787, 4.083, 9.215], [3.214, 8.136, 10.803], [8.359, 1.095, 3.942], [7.883, 0.156, 9.625], [4.206, 9.501, 6.852], [1.033, 5.145, 2.92], [7.141, 10.679, 6.497], [0.147, 10.182, 2.994], [2.433, 10.673, 9.06], [5.006, 1.326, 7.823], [6.789, 6.221, 3.118], [1.878, 7.996, 7.934], [2.14, 4.91, 5.651], [9.037, 1.955, 0.875], [5.935, 1.124, 1.118], [8.176, 2.696, 7.172], [3.994, 6.339, 2.417], [3.223, 2.77, 2.43], [8.605, 5.077, 0.929], [10.274, 0.73, 6.001], [0.211, 6.235, 10.214], [8.638, 7.514, 9.82], [6.046, 8.518, 4.238], [1.601, 0.576, 0.986], [0.879, 3.454, 0.463], [3.492, 8.029, 4.31], [3.356, 2.614, 5.168], [5.619, 9.638, 9.654], [6.381, 2.907, 4.266], [7.624, 9.141, 1.371], [4.918, 4.298, 7.679], [5.113, 5.641, 5.185], [8.897, 8.605, 4.885], [6.875, 3.009, 9.631], [5.995, 6.562, 0.223], [2.15, 1.832, 7.468], [10.078, 6.396, 7.237], [9.429, 7.365, 2.433], [1.903, 4.44, 8.6], [7.018, 7.87, 7.346], [10.589, 9.214, 10.413], [7.761, 5.433, 6.192], [1.21, 7.853, 1.926], [10.082, 9.541, 7.727], [4.739, 6.917, 8.616], [10.557, 0.896, 9.317], [6.192, 3.763, 1.495]], "Zn": [[6.355, 10.904, 8.287], [4.656, 2.433, 3.719], [4.551, 9.673, 3.686], [7.715, 8.276, 3.175], [3.361, 1.578, 8.977], [1.602, 7.086, 0.273], [8.986, 10.18, 6.002], [0.446, 5.876, 5.856], [1.412, 3.53, 6.987], [6.731, 10.442, 0.37], [0.509, 0.321, 4.458], [9.254, 8.328, 0.73], [1.093, 10.54, 10.397], [10.549, 8.446, 3.657], [9.15, 4.474, 7.29], [1.777, 9.659, 2.102], [7.083, 4.745, 4.477], [3.61, 5.287, 8.944], [2.133, 6.829, 3.286], [6.755, 0.975, 5.018], [6.307, 2.868, 7.728], [8.623, 7.262, 6.227], [2.769, 3.855, 0.893], [3.944, 4.281, 5.981], [9.116, 5.696, 10.158], [6.013, 9.093, 6.133]]}}, "structure_relaxed_by_dft": {"cubic_cell_side_angstrom": 10.893, "positions_angstrom": {"Ga": [[4.181, 6.775, 0.668], [0.603, 4.343, 9.847], [6.864, 5.469, 1.429], [9.417, 10.198, 9.282], [5.743, 2.703, 0.02], [5.05, 6.894, 3.826]], "In": [[2.366, 8.443, 5.948], [3.618, 8.851, 8.863], [0.733, 0.261, 7.497], [8.824, 2.191, 9.748], [9.377, 2.479, 5.095], [9.968, 5.289, 2.434], [10.818, 7.666, 8.622], [6.578, 7.805, 9.5], [3.713, 0.989, 1.29], [1.797, 3.546, 3.997], [0.023, 1.623, 1.648], [7.588, 2.379, 2.451], [5.92, 6.085, 7.039], [3.658, 0.71, 6.19]], "O": [[4.92, 0.504, 4.494], [3.079, 5.42, 10.852], [8.793, 3.941, 3.536], [10.624, 3.916, 6.005], [0.828, 7.465, 4.83], [3.707, 10.034, 2.07], [1.853, 10.493, 5.715], [3.91, 2.427, 10.585], [0.321, 2.136, 3.652], [9.739, 4.01, 9.143], [3.163, 8.126, 10.789], [8.312, 1.055, 3.919], [7.848, 0.153, 9.626], [4.184, 9.472, 6.835], [1.092, 5.103, 2.819], [7.118, 10.663, 6.519], [0.128, 10.257, 2.872], [2.411, 10.639, 8.986], [4.97, 1.343, 7.795], [6.777, 6.21, 3.106], [1.877, 7.936, 7.912], [2.14, 4.941, 5.611], [9.003, 1.868, 0.944], [5.938, 1.146, 1.116], [8.069, 2.719, 6.907], [3.98, 6.295, 2.422], [3.194, 2.737, 2.435], [8.576, 5.022, 0.885], [10.235, 0.735, 5.985], [0.193, 6.174, 10.193], [8.611, 7.477, 9.767], [6.054, 8.495, 4.242], [1.657, 0.562, 0.949], [0.792, 3.364, 0.501], [3.492, 8.021, 4.291], [3.341, 2.622, 5.168], [5.568, 9.626, 9.66], [6.351, 2.918, 4.243], [7.585, 9.052, 1.344], [4.919, 4.31, 7.681], [5.093, 5.636, 5.188], [8.91, 8.6, 4.837], [6.895, 2.97, 9.556], [5.963, 6.537, 0.208], [2.113, 1.829, 7.415], [10.037, 6.368, 7.231], [9.413, 7.291, 2.411], [1.906, 4.379, 8.594], [7.01, 7.881, 7.346], [10.561, 9.151, 10.384], [7.74, 5.477, 6.154], [1.192, 7.853, 1.963], [10.054, 9.489, 7.689], [4.711, 6.917, 8.6], [10.512, 0.872, 9.306], [6.148, 3.757, 1.48]], "Zn": [[6.312, 10.89, 8.299], [4.63, 2.433, 3.713], [4.573, 9.666, 3.686], [7.71, 8.223, 3.169], [3.311, 1.628, 8.935], [1.562, 7.039, 0.312], [8.937, 10.165, 5.966], [0.424, 5.871, 5.832], [1.388, 3.539, 6.958], [6.707, 10.404, 0.409], [0.513, 0.289, 4.453], [9.231, 8.249, 0.719], [1.087, 10.495, 10.341], [10.547, 8.446, 3.558], [9.091, 4.444, 7.23], [1.827, 9.636, 2.059], [7.079, 4.735, 4.467], [3.595, 5.272, 8.94], [2.138, 6.794, 3.295], [6.748, 1.06, 5.094], [6.29, 2.859, 7.646], [8.614, 7.281, 6.2], [2.671, 3.855, 0.944], [3.925, 4.281, 5.992], [9.066, 5.645, 10.066], [5.996, 9.094, 6.12]]}}, "run_times": ["r²SCAN response to a field in our DFT code, 4 runs (95 to 102 atoms): 28 to 37 s each on one H100."]}